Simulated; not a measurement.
{"formula": "NaAg2F4", "space_group": "I4_1/amd", "property": "plasma frequency and Fermi velocity", "method": {"name": "r²SCAN", "program": "The DFT code and BoltzTraP2 26.3.1", "known_error": "In our tests on 28 metals, its plasma frequencies missed the measured ones by 13% in the median and were mostly too high, most of all in the magnets Fe and FeSn, at 1.7 and 2.6 times the measured."}, "notes": ["BoltzTraP2 interpolated the bands from 1639 irreducible k-points. The sums over the Fermi surface are at 300 K, without spin–orbit coupling. The plasma frequency is Drude's, unscreened. All electrons are taken to have one mean free path λ, which isn't calculated. Correlations that make electrons heavier are left out.", "These are the figures of the magnetic order that is given, and can change much with that order.", "The remaining notes are on the crystal's structure and ground state.", "Without a U, r²SCAN can turn an insulating oxide or halide with moments into a metal.", "r²SCAN can give a metal moments that are too large, or that the real one lacks, and can choose the wrong order."], "caution": "Some of these results are doubtful; see the notes after them.", "structure": {"origin_choice": 2, "cell": {"a": 6.95, "c": 8.411}, "sites": [["Na", "4a", 0, 0.75, 0.125], ["Ag", "8d", 0, 0, 0.5], ["F", "16h", 0, 0.0595, 0.1964]], "relaxed_in": "r²SCAN", "starting_structure": "a calculated one from the Alexandria database"}, "values": {"plasma_frequency_eV": 1.03, "rms_fermi_velocity_1e5_m_per_s": 1.74, "resistivity_times_mean_free_path_1e-16_ohm_m2": 88.1, "lowest_plasma_frequency_eV": 0.11, "highest_plasma_frequency_eV": 1.26, "resistivity_times_mean_free_path_along_best_axis_1e-16_ohm_m2": 59.3, "resistivity_times_mean_free_path_along_worst_axis_1e-16_ohm_m2": null, "spin_polarisation_of_current_percent": -100}, "ground_state": {"method": "r²SCAN", "program": "dft", "energy_above_hull_meV_per_atom": 54, "magnetic_order": "ferromagnetic", "kind_of_order_is_decided_in_this_method": false}, "notes_on_the_results": {"notes": ["The plasma frequency is 1.26 eV in the ab plane and 0.11 along c, with a root mean square of 1.03.", "The resistivity times λ is 59.3 × 10⁻¹⁶ Ω m² in the ab plane and 3100 along c, with a harmonic mean of 88.1. A product of over 999 isn't given as a value, since it is only rough, and the k-mesh's noise can make it far too low.", "The mean plasma frequency is 0.00 eV for the majority spin and 1.03 eV for the minority spin, which add in squares. In these sums the two spins have 0.00 and 0.20 states per eV and atom. With one relaxation time, the current's spin polarisation is 100%, in favour of the minority spin.", "A plasma frequency under 0.2 eV may be mostly the k-mesh's noise.", "In this method it has few carriers, whose number rests on a slight overlap of the bands, so these figures are only rough.", "The remaining notes are on the crystal's structure and ground state.", "Another structure of this formula, one built by analogy in space group P2_1/m, lies 38 meV per atom below the crystal.", "The magnetic order is undecided, since the lowest states are too close to rank with confidence."]}, "run_times": {"this_property": ["r²SCAN single point with band energies, 13 runs (14 atoms, 432 k-points, spin-polarised): from 20 s (bands at 40 k-points) to 59 s (bands at 320 k-points) on 16 vCPUs, summing to 8.3 min.", "BoltzTraP2, band interpolation and Boltzmann transport, 5 runs (14 atoms, 6 bands): from 3 s (40 irreducible k-points) to 18 s (1,639 irreducible k-points) on 4 vCPUs (AMD EPYC), summing to 32 s.", "Together these used 2.2 vCPU-hours."]}}